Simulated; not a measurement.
{"formula": "ZnSe", "space_group": "F-43m", "property": "relaxed structure and ground state", "method": {"name": "PBE", "program": "dft", "in_general": "The crystal is relaxed with density functional theory in a plane-wave PAW code, using PBE, a GGA functional, with spin. DFT starts from a learned potential's guess (PET-MAD or PET-OMat) where that lies near the starting structure, and from the starting structure too where the guess goes far. A few collinear magnetic orders are tried wherever a moment survives, and the relaxation keeps the starting symmetry unless such an order lowers it. All this is at 0 K, for perfectly ordered crystals, without zero-point energy, spin–orbit coupling, a Hubbard U or long-range dispersion forces."}, "structure": {"cell": {"a": 5.733}, "sites": [["Zn", "4a", 0, 0, 0], ["Se", "4c", 0.25, 0.25, 0.25]], "relaxed_in": "PBE", "starting_structure": "a measured one from the Crystallography Open Database", "before_relaxation": {"space_group": "F-43m", "cell": {"a": 5.668}, "sites": [["Zn", "4a", 0, 0, 0], ["Se", "4c", 0.25, 0.25, 0.25]]}}, "values": {"volume_Å3_per_atom": 23.56, "density_g_per_cm3": 5.09, "formation_energy_eV_per_atom": -0.714, "band_gap_eV": 1.15, "least_direct_gap_eV": 1.15, "magnetic_order": "none"}, "measured": ["Measured at an unlisted temperature: a = 5.668 Å (Wyckoff, Crystal Structures, volume 1, 1963; COD 9008857). The relaxed volume is 3.5% larger."], "notes_on_the_results": {"notes": ["Relaxed ZnSe: space group F-43m, 2 atoms in the primitive cell, 23.56 Å³ per atom, 5.09 g/cm³", "Neighbours: Zn has 4 Se at 2.48 Å [ZnSe₄ tetrahedron]. Se has 4 Zn at 2.48 Å.", "Formation energy: −0.714 eV per atom, from hcp Zn (space group P6_3/mmc) and trigonal Se (space group P3_121).", "Magnetism: no moments survive from a start with parallel spins.", "Band gap (PBE): 1.15 eV, direct, at Γ."]}, "run_times": {"this_calculation": ["PBE single point, 2 runs (2 atoms): 4 s (9×9×9 k-mesh) and 7 s (6×6×6 k-mesh, spin-polarised) on 4 vCPUs (Intel Xeon).", "PBE relaxation (2 atoms, 6×6×6 k-mesh, 5 steps): 12 s on 4 vCPUs (Intel Xeon).", "PBE single point with band energies, 2 runs (2 atoms, 6×6×6 k-mesh): 3 s (bands at 2 k-points) and 7 s (bands at 51 k-points) on 4 vCPUs (Intel Xeon).", "Together these used 2.2 vCPU-minutes."]}}